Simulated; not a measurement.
{"formula": "Ag9In2Sn", "space_group": "P4/mmm", "property": "electric field gradients and quadrupole couplings", "method": {"name": "r²SCAN", "program": "dft", "known_error": "In our tests on 74 crystals, 83 quadrupole couplings of various elements lay typically 10% from the measured ones, and within 25% four times in five, though small ones can be far off."}, "notes": ["Spin–orbit coupling is left out, which can move the gradients at and beside In and Sn. In our tests it moved some heavy elements' by next to nothing, and Bi's in Bi₂Se₃ by over half.", "The remaining notes are on the crystal's structure and ground state.", "r²SCAN puts grey tin, the reference for Sn, about 0.1 eV per atom too far below white tin, the metal (against the real difference in Mehl et al., arXiv:2010.07168). So a metal's formation energy can be about 0.1 eV too high for each Sn atom, as our fit to measured intermetallics also finds, with a wide scatter. That changes its energy above the hull only where elemental Sn is a competing phase."], "caution": "Some of these results are doubtful; see the notes after them.", "structure": {"cell": {"a": 4.19, "c": 12.651}, "sites": [["Ag", "1a", 0, 0, 0], ["Ag", "2e", 0, 0.5, 0.5], ["Ag", "2g", 0, 0, 0.334], ["Ag", "4i", 0, 0.5, 0.1687], ["In", "2h", 0.5, 0.5, 0.3341], ["Sn", "1c", 0.5, 0.5, 0]], "relaxed_in": "r²SCAN", "starting_structure": "a calculated one from the Alexandria database"}, "values": {"sites": null}, "ground_state": {"method": "r²SCAN", "program": "dft", "energy_above_hull_meV_per_atom": 26, "magnetic_order": "none"}, "notes_on_the_results": {"notes": ["The gradients are for atoms at rest. Vzz is the tensor's principal value of largest size, in 10²¹ V/m², and η its asymmetry. C_Q is the size of eQVzz/h, for ¹¹⁵In, which has spin 9/2 and Q = +772 mb (Stone, IAEA, INDC(NDS)-0833, 2021). A site's number counts its element's sites in the structure's order. None is given as a value, since a gradient at In didn't settle.", "The gradient at In didn't settle, since its Vzz of about −0.13 changes by 0.54 on a coarser mesh of k-points.", "Vzz at other sites: Ag1 −1.52, Ag2 −2.81, Ag3 −3.04, Ag4 −2.51, Sn +1.45. Vzz at Sn is unsure, since it changes much with the k-points.", "At another element's site that isn't called unsure, a coarser mesh of k-points may change the gradient by up to a quarter, or by 0.04 × 10²¹ V/m² where it is small."]}, "run_times": {"this_property": ["r²SCAN single point with electric field gradients (12 atoms, 864 k-points): 14 s on 16 vCPUs (Intel Xeon).", "r²SCAN single point with electric field gradients (12 atoms, 392 k-points): 34 s on 4 vCPUs (Intel Xeon).", "Together these used 6.0 vCPU-minutes."]}}